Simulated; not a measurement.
{"formula": "MnBi", "space_group": "P6_3/mmc", "property": "magnetic ground state among collinear orders", "method": {"name": "r²SCAN", "program": "dft", "known_error": "On metals of V to Ni other than oxides and halides in our tests, it told rightly whether a magnet has a net moment or is an antiferromagnet in 82 of 96, made strong magnets' net moments 14% too large on average, and gave moments to 13 of 22 that have no magnetic order. Its competing phases and elements may have used one too. Put on one zero, their energies agreed within 0.13 meV per atom in nine of ten, but about one magnetic run in fifty ended in another state."}, "notes": ["The moments are spins alone, and a site's is that within a sphere whose radius is about 0.4 of its atom's shortest bond.", "The values with spin–orbit coupling rest on a further run, with no atom moved and the spins started along c. All the others leave it out.", "The polarisation is averaged over about 0.1 eV.", "Moments that are too large can reverse the polarisation's sign, as they do in iron.", "In our tests r²SCAN made most magnetic metals' net moments too large, a few by over half. A weak moment can be several times too large, and even a large one may not be real.", "r²SCAN's large moments on Mn made several metals' volumes over 5% too large in our tests."], "caution": "Some of these results are doubtful; see the notes after them.", "values": {"magnetic_order": "ferromagnetic", "kind_of_order_is_decided_in_this_method": true, "net_moment_μB_per_formula_unit": 3.95, "magnetisation_T": 0.95, "site_moments_μB": {"Mn": 4.13, "Bi": -0.17}, "spin_polarisation_at_fermi_level_percent": 24, "with_spin_orbit": {"sizes_of_spin_moments_μB": {"Mn": 4.15, "Bi": 0.16}, "net_spin_moment_μB_per_formula_unit": 4.0}, "without_it_on_the_same_k_points": {"sizes_of_spin_moments_μB": {"Mn": 4.13, "Bi": 0.18}, "net_spin_moment_μB_per_formula_unit": 3.94}, "list_of_orders": [{"order": "parallel spins", "energy_meV_per_magnetic_atom": 0}, {"order": "spins opposed in all of the Mn–Mn pairs at 3.05 Å and 2/3 at 4.30 Å", "energy_meV_per_magnetic_atom": 115}, {"order": "spins opposed in none of the Mn–Mn pairs at 3.05 Å and 1/3 at 4.30 Å", "energy_meV_per_magnetic_atom": 122}, {"order": "spins opposed in half of the Mn–Mn pairs at 3.05 Å and none at 4.30 Å", "energy_meV_per_magnetic_atom": 123}]}, "measured": ["The measured magnetic order is ferromagnetic, at 5 K, by magnetisation measurements, on a single crystal (McGuire et al., arXiv:1411.2448, 2014).", "The measured net moment is 4.1 μB per formula unit, at 5 K, by magnetometry, on a single crystal (McGuire et al., arXiv:1411.2448, 2014).", "The measured ordered moment of its Mn atoms is 3.9 μB, at 5 K, by neutron diffraction, on a single crystal (McGuire et al., arXiv:1411.2448, 2014).", "A real order can be non-collinear, or repeat over a longer distance than any of the few arrangements that are calculated.", "A measured moment includes the orbital part, which a calculation without spin–orbit coupling leaves out.", "An ordered moment that is measured by neutrons includes the orbital part, and in an antiferromagnet is lowered by zero-point fluctuations of the spins, while a calculated one is the spin within a sphere.", "Measured: ordered moment 3.9 μB (single crystal, for Mn, 5 K, single-crystal neutron diffraction).", "Measured: ordered moment 4.18 μB (for Mn, 10 K, neutron powder diffraction).", "Measured: saturation magnetisation 0.754 T (298 K).", "Measured: saturation magnetisation 0.855 T (NiAs type, 0 K).", "Measured: saturation magnetisation 0.855 T.", "Measured: saturation moment per atom 1.92 μB (NiAs type, low-temperature phase).", "Measured: saturation moment per atom 1.98 μB (0 K).", "Measured: saturation moment per atom 1.98 μB (NiAs type, annealed above 200 C)."], "structure": {"cell": {"a": 4.305, "c": 6.062}, "sites": [["Mn", "2a", 0, 0, 0], ["Bi", "2c", "1/3", "2/3", 0.25]], "relaxed_in": "r²SCAN", "starting_structure": "a measured one from the Crystallography Open Database"}, "ground_state": {"method": "r²SCAN", "program": "dft", "energy_above_hull_meV_per_atom": 0}, "notes_on_the_results": {"notes": ["By their coarse meshes of k-points, the list's energies can be several meV off.", "This is the lowest state found from seven collinear starts. The list's distances and energies, per Mn, are from rougher runs with fewer k-points, on the structure relaxed from parallel spins. With the two compared states relaxed and with the full k-points, the best other state lies 98 meV per Mn higher. The list leaves out further states, from +157 up."]}}